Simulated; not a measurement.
{"formula": "MgB12C2", "space_group": "Imma", "property": "band gap", "method": {"name": "HSE06, without phonons or spin–orbit coupling, but for the values that name the coupling", "program": "dft", "known_error": "In our tests on 150 semiconductors to which it gave 1 to 4 eV, HSE06 missed the measured gap by 0.3 eV on average, and was up to about 1 eV too narrow in ionic ones."}, "notes": ["HSE06's band edges were sought on its k-mesh, at points where the ground state's bands lie at or near their edges, and where its own levels pointed to a narrower gap. So a place that symmetry doesn't fix is usually taken from those bands, and is only rough.", "Coordinates of k are in the reciprocal axes of the conventional cell."], "values": {"band_gap_eV": 2.94, "gap_type": "indirect", "valence_top_at": "near k = (0.06, 1, 0)", "conduction_bottom_at": "zone-boundary point k = (0.5, 0, 0.5)", "least_direct_gap_eV": 3.11, "least_direct_gap_at": "zone-boundary point k = (0.5, 0, 0.5)", "band_gap_with_spin_orbit_eV": 2.94}, "structure": {"cell": {"a": 5.603, "b": 9.802, "c": 7.915}, "sites": [["Mg", "4e", 0, 0.25, 0.1379], ["B", "8h", 0, 0.0936, 0.6814], ["B", "8h", 0, 0.1671, 0.4794], ["B", "16j", 0.1615, 0.064, 0.3396], ["B", "16j", 0.2396, 0.085, 0.948], ["C", "8h", 0, 0.1619, 0.871]], "relaxed_in": "r²SCAN", "starting_structure": "a calculated one from the Materials Project"}, "ground_state": {"method": "r²SCAN", "program": "dft", "energy_above_hull_meV_per_atom": 0, "band_gap_eV": 2.41, "magnetic_order": "none"}, "notes_on_the_results": {"notes": ["Spin–orbit coupling doesn't change the gap in r²SCAN on this structure, and so is taken not to change HSE06's."]}, "run_times": {"this_property": ["HSE06 single point with band energies (30 atoms, 45 k-points, bands at 8 k-points): 1.9 min on 16 vCPUs (AMD EPYC).", "r²SCAN+SOC single point with band energies (30 atoms, 45 k-points, with a search for the band edges): 2.0 min on 16 vCPUs (AMD EPYC).", "Together these used 62 vCPU-minutes.", "Of these, the runs added for a study of the band edges with spin–orbit coupling used 33 vCPU-minutes."]}}